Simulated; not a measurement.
{"formula": "C5H2BrI2N", "space_group": "Pnma", "property": "orbital make-up of the electronic states", "method": {"name": "r²SCAN+rVV10, with Löwdin's projections of the states", "program": "our DFT code", "known_error": "In our tests on 61 crystals, our DFT code and VASP agreed within 0.05 eV on a centre and 1 point on a share nine times in ten, but another choice of orbitals often changes a share by 10 to 60% of itself, and typically moves a centre by 0.1 eV, or by 0.3 for an early metal's d and 0.7 for a metal's p."}, "notes": ["Our DFT code projects the states on free atoms' orbitals, made orthogonal by Löwdin's method, and our own script averages over energy, so counts and shares are approximate.", "A shell's centre is the mean energy of the middle 80% of its filled states, over all its element's atoms, and its marks are the means around their 10% and 90% points. Its count includes its share of the bonds, so a formally empty shell has one too.", "What a shell has below the lowest energy that is counted, as in the 2s bands of N, O and F, is left out, so its count can be short.", "Energies are from the valence-band top, and states are counted down to −12 eV. A shell may have gaps between its marks, so its centre is a mean and needn't be a level. Weight in a distant band can pull a mark far out, and the centre too.", "The shares of the highest filled and the lowest empty state are means over any states that are degenerate with them. Those within 0.3 eV can differ, since a flatter band nearby can outweigh that state.", "The rest of the states lies in shells that aren't named, such as most elements' outer s, or in no orbital, as between the atoms.", "These states are calculated without spin–orbit coupling, which would split Br 4p and I 5p.", "The remaining notes are on the crystal's structure and ground state.", "In a crystal of molecules, the gap in r²SCAN+rVV10 was typically 35 to 45% narrower than by G₀W₀ in our tests."], "values": {"filled_shells": {"C 2p": {"electrons_per_atom": 2.6, "centre_eV": -5.05, "lower_mark_eV": -9.4, "upper_mark_eV": -1.1}, "H 1s": {"electrons_per_atom": 0.7, "centre_eV": -5.93, "lower_mark_eV": -9.5, "upper_mark_eV": -2.8}, "N 2p": {"electrons_per_atom": 3.4, "centre_eV": -3.59, "lower_mark_eV": -8.3, "upper_mark_eV": -0.8}, "I 5p": {"electrons_per_atom": 4.8, "centre_eV": -1.55, "lower_mark_eV": -4.5, "upper_mark_eV": -0.3}, "Br 4p": {"electrons_per_atom": 5.0, "centre_eV": -2.55, "lower_mark_eV": -5.7, "upper_mark_eV": -0.7}}, "shares_within_0.3_eV_of_the_valence_band_top_percent": {"I 5p": 65, "C 2p": 22, "Br 4p": 10, "N 2p": 2, "the rest": 1}, "shares_within_0.3_eV_of_the_conduction_band_bottom_percent": {"I 5p": 38, "C 2p": 25, "Br 4p": 10, "N 2p": 2, "H 1s": 2, "the rest": 24}, "shares_of_the_highest_filled_state_percent": {"I 5p": 55, "Br 4p": 23, "C 2p": 17, "N 2p": 4}, "shares_of_the_lowest_empty_state_percent": {"I 5p": 40, "C 2p": 22, "Br 4p": 10, "H 1s": 2, "the rest": 26}}, "structure": {"cell": {"a": 12.063, "b": 6.853, "c": 9.546}, "sites": [["C", "4c", 0.0054, 0.25, 0.128], ["C", "4c", 0.0465, 0.25, 0.882], ["C", "4c", 0.0841, 0.25, 0.0205], ["C", "4c", 0.3932, 0.25, 0.4076], ["C", "4c", 0.4329, 0.25, 0.6423], ["H", "4c", 0.33, 0.25, 0.3269], ["H", "4c", 0.4013, 0.25, 0.7489], ["N", "4c", 0.3582, 0.25, 0.5398], ["I", "4c", 0.048, 0.25, 0.3411], ["I", "4c", 0.1556, 0.25, 0.7116], ["Br", "4c", 0.2369, 0.25, 0.0589]], "relaxed_in": "r²SCAN+rVV10", "starting_structure": "a measured one from the Crystallography Open Database"}, "ground_state": {"method": "r²SCAN+rVV10", "program": "our DFT code", "energy_above_hull_meV_per_atom": 377, "magnetic_order": "none"}, "notes_on_the_results": {"notes": ["The remaining notes are on the crystal's structure and ground state.", "Its volume ends 5% smaller than in the measured structure from which it began. The calculation leaves out thermal and zero-point expansion."]}, "run_times": {"this_property": ["Our DFT code, r²SCAN+rVV10 single point with density of states (44 atoms, 36 k-points, 240-point k-mesh for the density of states): 68 s on 16 vCPUs (AMD EPYC)."]}}